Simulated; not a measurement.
{"what": "The passage of one H atom through graphene with a single C vacancy whose 3 rim atoms are replaced by N.", "series": ["Non-metal atoms through graphene with a single C vacancy whose 3 rim atoms are replaced by N (the atom changes)", "H atoms through openings in graphene (the opening changes)"], "method": "Plane-wave PAW DFT in VASP 6.6.1, with Gaussian smearing of 0.05 eV, and a correction of the energy for the cell's dipole. Structures, and every value that names no other method, are from r²SCAN+rVV10 on a shifted 2×2 k-mesh, at its own lattice constant. Structures, paths and vibrations are on quicker settings (450 eV, coarser grids and softer datasets), and the values under energies are single points at 500 eV. At each minimum and top the next lower total moment was tried too. So was the next higher, if the free guest and the empty sheet have that much, if moments were opposed, or if the gap for turning a spin was under 1.2 eV. Where a low-lying state had two or more unpaired electrons on separate atoms, one start with those opposed was tried as well. The values of HSE06+D3(BJ), rev-vdW-DF2, RPBE+D3(0) are single points at those structures, from r²SCAN+rVV10's lowest spin state and any of another total within 0.4 eV, and not their own minima or saddles. D3 is added by the library dftd3, with no three-body term. Each value under energies includes the change that r²SCAN+rVV10 gave on a shifted 4×4 k-mesh. The periodic cell is neutral, with one guest, and the sheet free-standing, with no substrate or field. Spin is collinear, with no spin–orbit coupling. Energies are static, with no zero-point or thermal terms, except where they say so.", "search": "The learned potential PET-MAD-S 1.6 proposed the structures: it dropped the atom on up to ten spots of each face (or of one, where they're alike) and put it at 16 random places in the sheet, all within 2.3 Å of the defect's middle, and relaxed 1 way through, of which 1 had its minima relaxed in DFT. The minima and tops given here were then relaxed in r²SCAN+rVV10, with every atom free and the cell fixed, by our own optimiser. A hop's images were roughly relaxed across it, each with a spring to its proposed place, and its saddle was then converged with no spring. A saddle's order was tested only in the guest's own vibrations. The atom was also dropped into the widest channel in r²SCAN+rVV10 itself, and straight over the potential's best landing if that lay within the sheet and no other drop had reached it. The path is the lowest over all those hops, which may be joined through copies by symmetry. Hops that looked far lower than the highest weren't climbed. No path was tried on which the atom stays behind in place of one of the sheet's, or carries one away, so a lower route may exist.", "lab_check": "This kind missed its only measured barrier: r²SCAN+rVV10 gives 4.2 eV for H through flat graphene, four times the 1.0 eV that one lab infers for it (Sun et al., arXiv:1912.09220), perhaps of another process. H's binding to graphene is within 3% of a value inferred from its lifetime on graphite, and Si's bond in graphene's vacancy within 4% of its imaged length. Six of seven observed sites or moments are right. The exception is H on h-BN, which is seen on B in a thin film, and here rests unbonded. Nothing is checked for the chalcogenides, or for a barrier at a defect.", "known_errors": "The search can miss a lower path or minimum. Two random cases that were searched again, harder and from another seed, gave the same within 1 meV, which is too few to say how often. The cell's size is still untested for atoms. The other functionals are at the main one's lattice constant, so part of their spread is strain. In graphene and h-BN, RPBE gains about 0.8 eV for each Å by which the sheet's bonds lengthen in all, which can be most of a low barrier, and rev-vdW-DF2 a third of that. ", "definitions": "A minimum counts if the guest has pulled none of the sheet's atoms from its place and lies within 3.1 Å of the defect's axis, or else only where no other was found. A landing is the lowest such one that an atom dropped from that side relaxed into, which can lie within the sheet, or any lower one on the paths at over 0.5 Å from the middle on that side, if the way from there has the same top. A barrier is the path's top over that landing, so it leaves out the energy to get away again afterwards. The binding energy is the free atom's and the empty sheet's, less that of the deepest minimum that counts, which needn't lie on the path. A height is over the sheet's middle plane, as that lies about the atom. ", "empty_sheet": {"cell": "N3C68", "lattice_constant_A": 2.456, "faces_are_alike": true, "widest_straight_channel_radius_to_the_nuclei_A": 1.49, "buckling_A": 0.38, "cell_moment_muB": {"r²SCAN+rVV10": 1.0, "HSE06+D3(BJ)": 1.0, "rev-vdW-DF2": 0.72, "RPBE+D3(0)": 0.89}, "about": "It was relaxed from the lowest form that an earlier search, in our DFT code, had found from starts near the plain cut. One whose atoms have hopped to other sites could be lower.", "largest_move_as_the_opening_relaxed_A": 0.22}, "free_atom_moment_muB": {"r²SCAN+rVV10": 1.0, "HSE06+D3(BJ)": 1.0, "rev-vdW-DF2": 1.0, "RPBE+D3(0)": 1.0}, "outcome": "From above the atom relaxes as far as it does from below, so no barrier was found on the way in. What holds it back is the depth of its minimum. In r²SCAN+rVV10 the opening holds the atom 4.0 eV more tightly than the perfect sheet's face does, so getting away costs more than passing.", "energies": {"barrier_from_above_eV": {"r²SCAN+rVV10": 0.0}, "binding_energy_eV": {"r²SCAN+rVV10": 4.83, "HSE06+D3(BJ)": 4.9, "rev-vdW-DF2": 4.85, "RPBE+D3(0)": 4.61}, "deepest_minimum_over_half_a_molecule_of_H₂_eV": {"r²SCAN+rVV10": -2.5, "HSE06+D3(BJ)": -2.64, "rev-vdW-DF2": -2.43, "RPBE+D3(0)": -2.32}, "deepest_minimum_over_an_adatom_on_the_perfect_sheet_eV": {"r²SCAN+rVV10": -3.98, "HSE06+D3(BJ)": -4.13, "rev-vdW-DF2": -3.91, "RPBE+D3(0)": -3.78}}, "agreement": {"binding_energy": "The 4 functionals span 0.29 eV (6% of r²SCAN+rVV10's value), and agree on the sign."}, "landing_from_above": {"height_A": 0.0, "nearest_neighbours_A": {"N": [1.06]}, "moment_in_the_guest's_paw_sphere_muB": 0.0, "guest_bader_charge_e": 0.62, "largest_move_of_a_sheet_atom_A": 0.19, "cell_moment_muB": 0}, "held_in_the_widest_channel": {"about": "In r²SCAN+rVV10 on the quicker settings, with the atom held at the height at which that is narrowest, and all else roughly relaxed on a spring. It needn't be a minimum or a saddle.", "over_the_free_atom_eV": -4.62}, "structures": {"about": "Cartesian positions in Å, from r²SCAN+rVV10, of the guest and then of 24 of the sheet's atoms about its way.", "cell": [[14.737, 0.0, 0.0], [-7.368, 12.762, 0.0], [0.0, 0.0, 14.0]], "empty": ["N 1.29 -0.75 -0.04", "C -1.17 2.14 -0.06", "N -0.01 1.50 -0.18", "C -1.22 3.56 -0.01", "C 1.27 -2.08 0.02", "C 2.48 -2.84 0.02", "C 2.44 -0.06 -0.06", "C 3.70 -0.72 -0.03", "C 1.16 2.13 -0.11", "C 2.41 1.39 -0.10", "C 0.00 4.27 -0.02", "C 1.22 3.56 -0.04", "C 3.70 -2.14 0.00", "C 3.64 2.10 -0.06", "C -3.69 -0.72 0.02", "C -3.69 -2.13 0.02", "C -2.47 -2.83 0.03", "C -2.44 -0.05 0.08", "N -1.30 -0.74 0.20", "C -3.65 2.11 0.01", "C -2.41 1.39 0.01", "C 0.00 -4.21 0.05", "C -1.26 -2.08 0.10", "C 0.00 -2.78 0.07"], "landing_from_above": ["H 0.00 0.44 0.01", "N 1.30 -0.73 0.01", "C -1.21 2.13 0.01", "N 0.00 1.50 0.01", "C -1.23 3.55 0.00", "C 1.26 -2.08 0.01", "C 2.47 -2.83 0.00", "C 2.45 -0.05 0.01", "C 3.70 -0.72 0.00", "C 1.21 2.13 0.00", "C 2.43 1.39 0.00", "C 0.00 4.26 0.00", "C 1.23 3.55 0.00", "C 3.70 -2.13 0.00", "C 3.66 2.11 0.00", "C -3.70 -0.72 0.00", "C -3.70 -2.13 0.00", "C -2.47 -2.83 0.00", "C -2.45 -0.05 0.00", "N -1.30 -0.73 0.01", "C -3.66 2.11 0.00", "C -2.43 1.39 0.00", "C 0.00 -4.20 0.00", "C -1.26 -2.08 0.01", "C 0.00 -2.77 0.01"]}, "run_times": ["r²SCAN+rVV10 relaxations of the perfect sheet's unit in VASP, at eight lattice constants (2 atoms): 292 s on 8 vCPUs (AMD EPYC).", "r²SCAN+rVV10 relaxation in VASP, with any trials of other spin states, 5 runs (71 to 72 atoms): 1,064 to 5,790 s each on 16 vCPUs (AMD EPYC, Intel Xeon).", "a search for resting places and paths, by the learned potential PET-MAD-S 1.6 (72 atoms): 174 s on 8 vCPUs (AMD EPYC).", "r²SCAN+rVV10 relaxation of one image across its path, in VASP (72 atoms): 3,633 s on 16 vCPUs (AMD EPYC).", "single points in VASP, with any trials of other spin states, by r²SCAN+rVV10, rev-vdW-DF2, RPBE+D3(0), 2 runs (71 to 72 atoms): 4,433 to 7,989 s each on 16 vCPUs (AMD EPYC, Intel Xeon).", "single points in VASP, with any trials of other spin states, by r²SCAN+rVV10, HSE06+D3(BJ), 2 runs (71 to 72 atoms): 1,462 to 2,711 s each on 32 vCPUs (AMD EPYC).", "single points in VASP, with any trials of other spin states, by r²SCAN+rVV10, rev-vdW-DF2, RPBE+D3(0), 2 runs (1 to 2 atoms): 145 to 283 s each on 8 vCPUs (AMD EPYC, Intel Xeon).", "single points in VASP, with any trials of other spin states, by r²SCAN+rVV10, HSE06+D3(BJ), 2 runs (1 to 2 atoms): 103 to 165 s each on 8 vCPUs (AMD EPYC, Intel Xeon).", "single points in VASP, with any trials of other spin states, by r²SCAN+rVV10 (1 atoms): 94 s on 8 vCPUs (AMD EPYC).", "r²SCAN+rVV10 relaxation in VASP, with any trials of other spin states (2 atoms): 126 s on 8 vCPUs (AMD EPYC)."]}